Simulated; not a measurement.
{"title": "A matched pair for the selective deposition of Y₂O₃: Y(MeCp)₃, with no inhibitor, on TiN(100) and on Si₃N₄", "precursor": "Y(MeCp)₃ [tris(methylcyclopentadienyl)yttrium]", "series": ["Selective deposition: each precursor, with no inhibitor, on two surfaces. The first is bare TiN(100), and the second is amorphous Si₃N₄ with 4.3 NH₂ and 4.3 NH per nm²"], "method": "Plane-wave PAW DFT, on periodic slabs. Learned potentials quenched any glass and proposed the poses and paths, and r²SCAN+rVV10 refined the lowest, so it gives the structures, bond lengths and charges. The other functionals' energies are single points on those structures, with hybrids only where the slab has a gap. A lower pose or path may exist, and only a few sorts of first reaction were searched.", "known_errors": "Such calculations failed our test of whether they predict a measured selectivity. A kinetic rule, which we fixed beforehand, turned their energies into a call of growth on one surface, on the other, or with no selectivity. It was right for 22 of 50 published cases (44%), where always saying “no selectivity” is right for 25. Of the 25 selective cases it got 6 and had 3 backwards, and it called 9 of the other 25 selective. Where all the functionals agreed it was right for 19 of 38. On 24 further cases it got 11, as does that same guess. This tests the slabs, the energies and that rule together, and says nothing of any one energy's accuracy. The simpler comparisons of rates that are given here weren't tested themselves, and neither they nor the methods' agreement should be read as a forecast of whether or where a film grows. Each surface is one small, ideal patch, which is taken to stay as it is. A rate is that of the most reactive site that was found, however scarce, so a face with few such sites can seem as reactive as one with many. Steps, grain boundaries, dirt, later reactions, the precursor's decomposition in the gas and the growth of nuclei are left out, so a ratio of first steps' rates isn't a film's selectivity. This method's transition states missed our check against measurements: r²SCAN+rVV10 put 18 of 19, mostly of small molecules on silicon and metals, lower against the gas than experiments do, and was off by 0.38 eV on average (76% of their mean size, or 3.7 decades in a rate at 250 °C), and rev-vdW-DF2 by 0.30 eV (59%). A second check judged r²SCAN+rVV10's mean errors by pass marks that we fixed beforehand. Its measurements are mostly of small molecules, and its desorptions mostly of weakly bound ones, near 200 K. The 55 free-energy barriers to desorption from metals were 22% off, mostly too high, which passes, but is no better than guessing one value for all (rev-vdW-DF2 was 30% off, mostly too low, and misses). Without Au and Ag r²SCAN+rVV10's error is 32%, which would miss. The 31 on bare oxides and graphite were 18% off, which passes (rev-vdW-DF2 was 29% off, and misses). The 20 prefactors of desorption were 1.5 decades off, mostly too high, which only just passes, but is no better than guessing one value for all. The 16 free-energy barriers to a first reaction on metals were 26% off, mostly too low, which misses (rev-vdW-DF2 was 26% off, mostly too low, and misses). The 14 free-energy barriers to a layer's decomposition on metals were 51% off, mostly too high, which misses, and is no better than guessing one value for all (rev-vdW-DF2 was 50% off, and misses). The worst was four times too high, in a perfect layer that left its fragments no free site, and 3 more layers gave no value. The 10 chances that a precursor reacts at a collision were 4.2 decades off, too high in 8, which misses, and is no better than guessing one value for all (rev-vdW-DF2 was 4.0 decades off, too high in 8, and misses). About half of those references are our estimates from the dose that saturates a face, whereas the calculation is for its best site. The 12 chances that H₂ or CH₄ reacts at a collision with a metal were 1.6 decades off, too high in 12, which passes (rev-vdW-DF2 was 1.0 decades off, too high in 10, and passes). The 43 full layers' densities were 27% off, which misses. On metals the outcome was right for 42 of 43 molecules that react on heating, and 18 of 27 that leave whole, which misses. Another 5 of its slowest cases hadn't ended. No rate was checked for a precursor of Mo, Ru or Hf, on a native oxide, or for any precursor on a layer. The Si₃N₄ slab isn't in its lowest form. The values here count from the slab as it was prepared, unless they say otherwise.", "definitions": "Energies are electronic ones, in eV, with no zero-point term. A binding energy, a top and a reaction energy count from the surface and the molecule apart, and are negative where they lie lower. A reaction's top is its highest saddle, or what stands in for one, and its products may lie higher still. Its barrier is that top above the whole molecule's bound state, as it's given. No barrier was searched between that state and the gas or a path's start, so the desorption barrier is taken as the binding's size. A reaction's values are those of the site where its path was followed, and its product may lie lower at another. A table of the fastest reaction's rates takes each method's own fastest at each temperature. A star marks what is bound to the surface, and ·H a molecule or ligand that has taken up a hydrogen.", "rates": {"about": "Rates are by transition-state theory, from each named method's energies on r²SCAN+rVV10's structures, with a value for each temperature. The spread is the range of the methods' logarithms. rev-vdW-DF2 and optB88-vdW are close kin, so their agreement shows little. Gases are ideal, with their translation, rigid rotation, symmetry number and spin. Calculated vibrations are r²SCAN+rVV10's harmonic ones, of the whole molecule and of the surface's light atoms that it engages. A small imaginary one counts as real, and any under 50 cm⁻¹ is raised to that. Estimated vibrations come from a rule of ours, which turns a gas's rigid motions into soft vibrations and is fitted to calculated ones, so their prefactors are only typical ones. On 919 calculated states, most of them outside that fit, it misses the free energy's thermal part by 12% on average (about 13-fold in a rate at 280 °C), and by far more with bulky ligands, so it's shifted to match a like calculated state where there is one. Every site is taken to cover 0.2 nm², to match the calculated one, to ignore its neighbours and to trap each molecule that strikes it while it's empty. Desorption follows from that by detailed balance. “At once” marks a constant over kT/h, about 10¹³ s⁻¹, where this theory fails and no spread is given. A reaction's rate is how fast an unreacted site is converted for good, if that were its only reaction. A product can fall back until its by-product leaves, or until a further step uses it up, which is assumed to take a second. Only the time that a site spends unreacted is counted, so a rate can exceed that step's. An H atom that splits off an arriving molecule on a metal is assumed not to return. The rate includes the wait for a molecule, so it can't exceed the collisions, and methods that all reach that limit may still differ on the barrier. Tunnelling, other conformers and a weakly bound molecule's free gliding are left out, so the spread isn't the whole error. These are single steps on an ideal face, and not rates of growth.", "celsius": [150, 250, 350], "pressures_Pa": {"precursor": 10}}, "surfaces": {"TiN(100)": {"is": "bare TiN(100)", "work_function_eV": {"r²SCAN+rVV10": 2.79}}, "Si₃N₄": {"is": "amorphous Si₃N₄ with 4.3 NH₂ and 4.3 NH per nm²", "note": "This is one patch of 1.2 nm² of one glass, whose sites differ from each other and from other patches'. Its top has tetrahedra that share an edge, which may be unusually reactive.", "its_form_here": "These are the values of another form of the surface, 0.02 eV below the prepared one in r²SCAN+rVV10, to which it relaxed once a molecule was taken off.", "slab's_band_edges_from_the_vacuum_eV": {"r²SCAN+rVV10": {"highest_filled": -4.76, "lowest_empty": -0.85}, "HSE06-D3(BJ)": {"highest_filled": -5.39, "lowest_empty": -0.78}}}}, "precursor_on_the_clean_surfaces": {"TiN(100)": {"cell": "1.16 nm², 104 atoms before the gas, 3×3 k-points and 510 eV", "whole_molecule": {"held_by": "no bond or hydrogen bond, going by distances", "shortest_distances_Å": {"its C to the face's Ti": 2.69}, "its_most_stretched_bond": "Y–C, by 3%", "bader_charge_of_the_bound_molecule_e": -0.08, "binding_energy_eV": {"r²SCAN+rVV10": -1.13, "rev-vdW-DF2": -0.92, "optB88-vdW": -1.16, "spread": "0.24 eV (21%)"}, "vibrations": "calculated", "desorption": {"log10_prefactor_per_second_at_250_C": 18.0, "log10_rate_constant_per_second": {"r²SCAN+rVV10": [5.5, 7.9, 9.5], "rev-vdW-DF2": [8.0, 10.0, 11.2], "optB88-vdW": [5.1, 7.6, 9.2], "spread": [2.9, 2.4, 2.0]}}}, "fastest_reaction_by_r²SCAN+rVV10_at_250_C": {"equation": "Y(MeCp)₃ → C₁₈H₂₀Y* + H*, by C–H scission, on the face's metal atoms", "doubts": ["Some of these results are doubtful; see the notes after them."], "sort": "scission of one of its C–H bonds on the face's metal atoms", "lengths_at_its_top_Å": {"C–H, parting": 1.46}, "bader_charge_of_the_gas's_atoms_at_its_end_e": -1.18, "barrier_eV": {"r²SCAN+rVV10": 1.07, "rev-vdW-DF2": 1.17, "optB88-vdW": 1.11, "spread": "0.10 eV (9%)"}, "top_eV": {"r²SCAN+rVV10": -0.07, "rev-vdW-DF2": 0.25, "optB88-vdW": -0.06, "spread": "0.32 eV"}, "reaction_energy_eV": {"r²SCAN+rVV10": -1.3, "rev-vdW-DF2": -0.81, "optB88-vdW": -1.23, "spread": "0.49 eV (38%)"}, "vibrations": "calculated", "log10_prefactor_per_second_at_250_C": 13.1, "notes_on_the_results": {"doubts": ["By r²SCAN+rVV10 at 250 °C its H could return within a second, so its rate holds only if that H is carried off."]}}, "log10_rate_of_the_fastest_reaction_per_site_per_second": {"r²SCAN+rVV10": [1.4, 0.6, 0.4], "rev-vdW-DF2": [-2.8, -2.4, -2.2], "optB88-vdW": [0.9, 0.6, 0.3], "spread": [4.2, 3.0, 2.6]}, "other_reactions": [{"equation": "Y(MeCp)₃ → Y(MeCp)₂* + MeCp*", "doubts": ["Some of these results are doubtful; see the notes after them."], "r²SCAN+rVV10": {"top_eV": -0.62, "reaction_energy_eV": -1.44}, "notes_on_the_results": {"doubts": ["At 250 °C its product mostly falls back.", "One of its bonds parts where no saddle was located, so its saddle is that of another stage.", "On its path the molecule comes near its periodic image, so the values include that contact."]}}, {"equation": "Y(MeCp)₃ → C₁₈H₂₀Y* + H*, by C–H scission, with the H going to the face's N", "r²SCAN+rVV10": {"top_eV": -0.03, "reaction_energy_eV": -0.34}, "notes_on_the_results": {"doubts": ["At 250 °C its product mostly falls back."]}}]}, "Si₃N₄": {"cell": "1.16 nm², 105 atoms before the gas, 1×1 k-points and 510 eV", "whole_molecule": {"held_by": "1 bond between its Y and the face's N", "shortest_distances_Å": {"its Y to the face's N": 2.56}, "its_most_stretched_bond": "Y–C, by 5%", "bader_charge_of_the_bound_molecule_e": -0.04, "binding_energy_eV": {"r²SCAN+rVV10": -1.46, "rev-vdW-DF2": -1.32, "optB88-vdW": -1.72, "HSE06-D3(BJ)": -1.6, "ωB97M-V": -1.63, "spread": "0.40 eV (27%)"}, "vibrations": "calculated", "desorption": {"log10_prefactor_per_second_at_250_C": 19.4, "log10_rate_constant_per_second": {"r²SCAN+rVV10": [3.3, 6.4, 8.5], "rev-vdW-DF2": [5.0, 7.7, 9.6], "optB88-vdW": [0.2, 3.9, 6.3], "HSE06-D3(BJ)": [1.7, 5.1, 7.4], "ωB97M-V": [1.3, 4.8, 7.1], "spread": [4.8, 3.8, 3.3]}}}, "fastest_reaction_by_r²SCAN+rVV10_at_250_C": {"equation": "N–H* + Y(MeCp)₃ → N–Y(MeCp)₂* + MeCpH", "sort": "exchange of its MeCp with the face's N–H", "lengths_at_its_top_Å": {"N–H, parting": 1.52, "H–C, forming": 1.3, "Y–N, forming": 2.36}, "barrier_eV": {"r²SCAN+rVV10": 1.21, "rev-vdW-DF2": 1.16, "optB88-vdW": 1.17, "HSE06-D3(BJ)": 1.26, "ωB97M-V": 1.45, "spread": "0.29 eV (24%)"}, "top_eV": {"r²SCAN+rVV10": -0.24, "rev-vdW-DF2": -0.16, "optB88-vdW": -0.56, "HSE06-D3(BJ)": -0.33, "ωB97M-V": -0.18, "spread": "0.40 eV (167%)"}, "reaction_energy_with_the_by_product_in_the_gas_eV": {"r²SCAN+rVV10": 0.09, "rev-vdW-DF2": 0.07, "optB88-vdW": -0.18, "HSE06-D3(BJ)": -0.16, "ωB97M-V": -0.02, "spread": "0.27 eV"}, "the_same_with_the_product_settled_to_a_lower_form_which_the_rates_do_not_use_eV": {"r²SCAN+rVV10": -0.02, "rev-vdW-DF2": -0.02, "optB88-vdW": -0.3, "HSE06-D3(BJ)": -0.25, "ωB97M-V": -0.15, "spread": "0.28 eV"}, "desorption_barrier_of_the_by_product_eV": {"r²SCAN+rVV10": 0.86, "rev-vdW-DF2": 0.77, "optB88-vdW": 0.97, "HSE06-D3(BJ)": 0.8, "ωB97M-V": 0.89, "spread": "0.20 eV (23%)"}, "vibrations": "calculated", "log10_prefactor_per_second_at_250_C": 13.1}, "log10_rate_of_the_fastest_reaction_per_site_per_second": {"r²SCAN+rVV10": [0.1, 0.4, -0.1], "rev-vdW-DF2": [0.0, -0.5, -0.8], "optB88-vdW": [0.7, 2.9, 2.4], "HSE06-D3(BJ)": [-0.4, 1.2, 0.6], "ωB97M-V": [-2.6, -0.3, -0.6], "spread": [3.3, 3.4, 3.2]}}}, "comparison": {"about": "These are calculated steps on ideal slabs, and no forecast of whether or where a film grows, even where the methods agree. A rule that we built on such steps called 22 of 50 published cases of selective deposition rightly (44%), where always saying “no selectivity” gets 25. What follows comes from the same states as the rates above. The precursor's uptake is how often an empty site gains it for at least a second. Where the bound molecule stays that long, every collision is assumed to count, less any that a calculated saddle before that state turns back. Otherwise it's the collisions times the chance of its likeliest reaction that leaves its central atom there. It has a range where a product can fall back or carry that atom off, or where the whole molecule, if it ignored its neighbours, would fill most sites but leaves within a second, as the further step that uses that state up takes a second or no time. Where r²SCAN+rVV10 has a by-product leave within that second, its calculated exit is the further step, and gives no range.", "log10_of_the_precursor's_uptake_on_TiN(100)_over_that_on_Si₃N₄": {"r²SCAN+rVV10": ["-2.7 to 3.0", "0.3 to 2.9", "0.5 to 2.4"], "rev-vdW-DF2": ["-2.8 to 1.5", "-2.0 to 1.3", "-1.4 to 1.1"], "optB88-vdW": ["-3.1 to 0.1", "-2.7 to 0.4", "-2.1 to 0.5"], "spread": [2.9, 3.0, 2.6]}, "at_250_C": "By r²SCAN+rVV10, on TiN(100) the precursor is taken up by reacting (Y(MeCp)₃ → C₁₈H₂₀Y* + H*, by C–H scission, on the face's metal atoms), at about 10^1 s⁻¹, or at about 10^3 s⁻¹ if the product of another path (Y(MeCp)₃ → Y(MeCp)₂* + MeCp*), which can fall back, is used up at once. On TiN(100) that holds only if the H that it loses doesn't return. On Si₃N₄ the precursor is taken up by reacting (N–H* + Y(MeCp)₃ → N–Y(MeCp)₂* + MeCpH), at about 10^0 s⁻¹. Its calculated uptake is left undecided between the two by all 3 methods. It's over 1 s⁻¹ on both by r²SCAN+rVV10 and optB88-vdW."}, "run_times": {"about": "Measured hours of all the calculations that this pair draws on, most of which other records share. A card is a GPU.", "programs": ["dft", "dft", "PET-MAD-S 1.6.0", "simple-dftd3 1.7"], "r²SCAN+rVV10": {"core_hours": 1332.67}, "rev-vdW-DF2": {"core_hours": 40.87}, "optB88-vdW": {"core_hours": 75.42}, "HSE06-D3(BJ)": {"core_hours": 6.33}, "ωB97M-V": {"core_hours": 32.82}, "searches, and other runs": {"core_hours": 222.24, "card_hours": 0.05}}}